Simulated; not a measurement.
{"formula": "HfTi3Sb2", "space_group": "Pmc2_1", "property": "relaxed structure and formation energy", "method": {"name": "r²SCAN", "program": "dft", "known_error": "On compounds other than oxides and halides in our tests, it missed measured formation enthalpies by 0.06 eV per atom and volumes by 1.6% on average. Its competing phases and elements may have used any of our builds. Put on one zero, their energies agreed within 0.13 meV per atom in nine of ten, but about one magnetic run in fifty ended in another state."}, "notes": ["A learned potential took the relaxation's first steps, and DFT finished it. No distortion of lower symmetry was looked for, except any that an order of spins or orbitals brings, so the crystal may be unstable against one.", "The values with spin–orbit coupling rest on a further run, with no atom moved and the spins started along c. All the others leave it out.", "The hull is built from a list of measured and predicted phases of these elements, in the same method. Most of those were relaxed by a learned potential and then loosely by DFT, which in a few left the potential's cell as it was.", "In our tests the cohesive energies of 22 transition metals missed by 0.4 eV per atom on average, and a compound carries its elements' errors in proportion.", "The states at the Fermi level are averaged over about 0.1 eV.", "A label such as Ti1 counts that element's sites, in the structure's order.", "The formation energy is relative to hcp Hf, ω-Ti (lower in r²SCAN than its usual form) and rhombohedral Sb.", "Our list of phases has no other structure of this formula, so none was compared."], "caution": "Some of these results are doubtful; see the notes after them.", "values": {"formation_energy_eV_per_atom": -0.545, "energy_above_hull_meV_per_atom": 24, "cohesive_energy_eV_per_atom": 4.8, "band_gap_eV": 0.0, "states_at_fermi_level_per_eV_per_atom": 0.68, "unenhanced_sommerfeld_coefficient_mJ_per_K2_per_mol_of_atoms": 1.6, "density_g_per_cm3": 8.03, "volume_Å3_per_atom": 19.5, "magnetic_order": "antiferromagnetic", "kind_of_order_is_decided_in_this_method": true, "net_moment_μB_per_formula_unit": 0.0, "formation_energy_with_spin_orbit_eV_per_atom": -0.544, "band_gap_with_spin_orbit_eV": 0.0, "states_at_fermi_level_with_spin_orbit_per_eV_per_atom": 0.68, "dimensions_of_bonding": 3, "is_polar": true, "nearest_neighbours_Å": {"Ti–Sb": 2.71, "Hf–Sb": 2.88}, "neighbours": {"Hf": "5 Sb (2 at 2.88, 2 at 2.93 and 1 at 2.99 Å), 8 Ti at 3.05 to 3.74 Å and 4 Hf (2 at 3.76 and 2 at 3.81 Å)", "Ti1": "4 Sb (2 at 2.71, 1 at 2.72 and 1 at 2.83 Å), 6 Ti (2 at 2.83, 2 at 3.07 and 2 at 3.24 Å) and 1 Hf at 3.47 Å", "Ti2": "4 Sb (2 at 2.75, 1 at 2.81 and 1 at 2.82 Å), 3 Ti (2 at 2.83 and 1 at 3.43 Å) and 4 Hf (2 at 3.05 and 2 at 3.28 Å)", "Ti3": "5 Sb (2 at 2.86, 2 at 2.87 and 1 at 2.94 Å) and 5 Ti (2 at 3.07, 2 at 3.24 and 1 at 3.43 Å)", "Sb1": "8 Ti at 2.72 to 2.87 Å and 1 Hf at 2.99 Å", "Sb2": "5 Ti at 2.71 to 2.94 Å and 4 Hf (2 at 2.88 and 2 at 2.93 Å)"}, "shortest_distances_of_other_pairs_Å": {"Sb–Sb": 3.76}, "lowest_mixture_of_other_formulas": [{"formula": "Ti2Sb", "space_group": "Cmce", "share_of_atoms": 0.5, "formation_energy_eV_per_atom": -0.551, "structure_is_from": "our own calculations"}, {"formula": "HfTiSb", "space_group": "Pnma", "share_of_atoms": 0.5, "formation_energy_eV_per_atom": -0.589, "structure_is_from": "OQMD"}], "energy_above_that_mixture_meV_per_atom": 24}, "structure": {"cell": {"a": 3.756, "b": 8.75, "c": 7.12}, "sites": [["Hf", "2a", 0, 0.0783, 0], ["Ti", "2a", 0, 0.3151, 0.4378], ["Ti", "2b", 0.5, 0.1872, 0.6893], ["Ti", "2b", 0.5, 0.4244, 0.1242], ["Sb", "2a", 0, 0.3884, 0.8246], ["Sb", "2b", 0.5, 0.1212, 0.3017]], "relaxed_in": "r²SCAN", "before_relaxation": {"source": "a calculated one from the Alexandria database", "space_group": "Pmc2_1", "cell": {"a": 3.755, "b": 8.782, "c": 7.162}, "sites": [["Hf", "2a", 0, 0.0746, 0], ["Ti", "2a", 0, 0.3173, 0.4405], ["Ti", "2b", 0.5, 0.1849, 0.6896], ["Ti", "2b", 0.5, 0.4276, 0.1256], ["Sb", "2a", 0, 0.3858, 0.8273], ["Sb", "2b", 0.5, 0.1245, 0.3009]]}}, "notes_on_the_results": {"notes": ["The relaxed crystal is itself among the listed phases, one from Alexandria.", "DFT often gives a metal weak moments that the real one lacks, so this one's may not be real."]}, "run_times": {"relaxation_and_ground_state": ["The learned potential PET-MAD, first guess at the structure, which DFT may not use (12 atoms): 14 s on 4 vCPUs (AMD EPYC).", "r²SCAN single point, 2 runs (12 atoms): 40 s (192 k-points, light settings) and 45 s (40 k-points, spin-polarised) on 4 vCPUs (Intel Xeon).", "r²SCAN single point, 17 runs (spin-polarised): from 22 s (12 atoms, 240 k-points, light settings) to 7.7 min (24 atoms, 240 k-points) on 16 vCPUs, summing to 29 min.", "r²SCAN relaxation (12 atoms, 168 k-points, spin-polarised, 6 steps): 81 s on 16 vCPUs (Intel Xeon).", "r²SCAN single point (24 atoms, 108 k-points, spin-polarised, light settings): 4.5 min on 16 vCPUs (AMD EPYC).", "r²SCAN single point with band energies (24 atoms, 240 k-points, bands at 116 k-points, spin-polarised): 3.2 min on 16 vCPUs (AMD EPYC).", "r²SCAN single point with density of states (24 atoms, 54 k-points, 432-point k-mesh for the density of states, spin-polarised): 75 s on 16 vCPUs (AMD EPYC).", "r²SCAN+SOC single point with density of states (24 atoms, 54 k-points, 432-point k-mesh for the density of states): 6.3 min on 16 vCPUs (Intel Xeon).", "Together these used 12 vCPU-hours."]}}